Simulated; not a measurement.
{"formula": "Rb4Ge(P2Se6)2", "space_group": "Pca2_1", "property": "relaxed structure and ground state", "method": {"name": "PBE+D3", "program": "dft", "in_general": "The crystal is relaxed with density functional theory in a plane-wave PAW code, using PBE+D3, with spin. That is PBE, a GGA functional, with the D3(BJ) correction for dispersion forces. DFT starts from a learned potential's guess (PET-MAD or PET-OMat) where that lies near the starting structure, and from the starting structure too where the guess goes far. A few collinear magnetic orders are tried wherever a moment survives, and the relaxation keeps the starting symmetry unless such an order lowers it. All this is at 0 K, for perfectly ordered crystals, without zero-point energy, spin–orbit coupling or a Hubbard U."}, "values": {"volume_Å3_per_atom": 29.28, "density_g_per_cm3": 4.01, "formation_energy_eV_per_atom": -0.542, "band_gap_eV": 1.28, "least_direct_gap_eV": 1.28, "magnetic_order": "none"}, "structure": {"cell": {"a": 14.145, "b": 7.197, "c": 24.165}, "sites": [["Rb", "4a", 0.0272, 0.2098, 0], ["Rb", "4a", 0.1175, 0.3133, 0.4], ["Rb", "4a", 0.1591, 0.6931, 0.1309], ["Rb", "4a", 0.1883, 0.6787, 0.774], ["Ge", "4a", 0.0871, 0.1444, 0.6935], ["P", "4a", 0.041, 0.7565, 0.3075], ["P", "4a", 0.1059, 0.1867, 0.843], ["P", "4a", 0.1115, 0.3628, 0.5626], ["P", "4a", 0.2151, 0.1247, 0.5754], ["Se", "4a", 0.0141, 0.7296, 0.0195], ["Se", "4a", 0.0508, 0.9784, 0.2385], ["Se", "4a", 0.0504, 0.4843, 0.2689], ["Se", "4a", 0.0715, 0.4485, 0.6523], ["Se", "4a", 0.1022, 0.9213, 0.8834], ["Se", "4a", 0.1178, 0.9148, 0.6239], ["Se", "4a", 0.1429, 0.4282, 0.8912], ["Se", "4a", 0.1419, 0.8196, 0.3711], ["Se", "4a", 0.1724, 0.2089, 0.1309], ["Se", "4a", 0.19, 0.5911, 0.526], ["Se", "4a", 0.2048, 0.1816, 0.7645], ["Se", "4a", 0.251, 0.0161, 0.4955]], "relaxed_in": "PBE+D3", "starting_structure": "a measured one from the Crystallography Open Database", "before_relaxation": {"space_group": "Pca2_1", "cell": {"a": 14.188, "b": 7.357, "c": 24.291}, "sites": [["Rb", "4a", 0.0294, 0.2111, 0], ["Rb", "4a", 0.1237, 0.3074, 0.3995], ["Rb", "4a", 0.1662, 0.6952, 0.1264], ["Rb", "4a", 0.1766, 0.6883, 0.7736], ["Ge", "4a", 0.08, 0.1574, 0.6939], ["P", "4a", 0.0488, 0.7488, 0.3057], ["P", "4a", 0.096, 0.1982, 0.841], ["P", "4a", 0.108, 0.3542, 0.5614], ["P", "4a", 0.2109, 0.1284, 0.5774], ["Se", "4a", 0.0144, 0.7388, 0.0187], ["Se", "4a", 0.0558, 0.9624, 0.2372], ["Se", "4a", 0.0603, 0.4869, 0.2678], ["Se", "4a", 0.0669, 0.4436, 0.649], ["Se", "4a", 0.0948, 0.941, 0.881], ["Se", "4a", 0.1139, 0.9334, 0.6271], ["Se", "4a", 0.1322, 0.4314, 0.8887], ["Se", "4a", 0.1488, 0.8162, 0.3677], ["Se", "4a", 0.1784, 0.2152, 0.1311], ["Se", "4a", 0.1843, 0.5721, 0.5247], ["Se", "4a", 0.1934, 0.1947, 0.7644], ["Se", "4a", 0.2451, 0.0124, 0.5003]]}}, "measured": ["The calculation began from the structure of COD 4119042 (Morris et al., Journal of the American Chemical Society, 2012, doi:10.1021/ja309386e)."], "notes_on_the_results": {"notes": ["Relaxed Rb₄Ge(P₂Se₆)₂: space group Pca2_1, 84 atoms in the primitive cell, 29.28 Å³ per atom, 4.01 g/cm³", "Neighbours: Rb1 and Rb2 have 10 Se at 3.44 to 4.26 Å [1 more Se at 4.64 to 4.68 Å]. Rb3 has 8 Se at 3.39 to 3.97 Å and 1 Ge at 3.97 Å [2 more Se at 4.21 to 4.23 Å]. Rb4 has 11 Se at 3.39 to 4.36 Å, 1 Rb at 4.08 Å and 1 Ge at 4.13 Å [1 more Se at 5.22 Å]. Ge has 4 Se (3 at 2.40 and 1 at 2.41 Å) [GeSe₄ tetrahedron, angles 102 to 117°]. P1, P2, P3 and P4 have 3 Se at 2.14 to 2.36 Å and 1 P at 2.28 to 2.29 Å. Se1 and Se8 have 1 P at 2.14 to 2.16 Å and 4 Rb at 3.39 to 3.93 Å. Se2 has 1 P at 2.31 Å, 1 Ge at 2.40 Å (P–Se–Ge 91°) and 3 Rb (1 at 3.65, 1 at 4.27 and 1 at 4.36 Å). Se3 has 1 P at 2.17 Å and 4 Rb at 3.53 to 3.97 Å. Se4 has 1 P at 2.32 Å, 1 Ge at 2.41 Å (P–Se–Ge 97°) and 2 Rb at 3.46 and 3.76 Å. Se5, Se9 and Se10 have 1 P at 2.15 to 2.17 Å and 3 Rb at 3.39 to 3.78 Å. Se6 has 1 P at 2.35 Å, 1 Ge at 2.40 Å (P–Se–Ge 91°) and 3 Rb (1 at 3.54, 1 at 3.74 and 1 at 4.13 Å). Se7 has 1 P at 2.16 Å and 4 Rb (3 at 3.42 to 3.49 and 1 at 4.13 Å). Se11 has 1 P at 2.36 Å, 1 Ge at 2.40 Å (P–Se–Ge 99°) and 3 Rb (1 at 3.59, 1 at 3.63 and 1 at 4.24 Å). Se12 has 1 P at 2.15 Å and 4 Rb (2 at 3.44 to 3.67 and 2 at 4.21 to 4.26 Å). The shortest Rb–P distance is 3.82 Å.", "DFT ends in this structure both from the starting structure and from a learned potential's guess.", "Formation energy: −0.542 eV per atom, from bcc Rb (space group Im-3m), Ge (space group Fd-3m), black P (space group Cmce; measured enthalpies usually start from red P or else from white P, which lies higher) and trigonal Se (space group P3_121).", "Magnetism: no moments survive from a start with parallel spins.", "Band gap (PBE+D3): 1.28 eV, direct, at a point near k = (0, 0.2, 0). The valence bands are as high at Γ, to within 0.01 eV. Here k is in the reciprocal axes of the conventional cell."]}, "run_times": {"this_calculation": ["The learned potential PET-MAD, first guess at the structure, which DFT may not use (84 atoms): 20 s on 4 vCPUs (AMD EPYC).", "PBE+D3 single point, 3 runs (84 atoms): from 92 s to 2.4 min (both of those: 6 k-points, spin-polarised) on 16 vCPUs, summing to 6.2 min.", "PBE+D3 relaxation, 2 runs (84 atoms): 1.9 min (4 k-points, 8 steps) and 2.5 min (6 k-points, 9 steps) on 16 vCPUs (Intel Xeon).", "PBE+D3 single point with band energies, 2 runs (84 atoms, 6 k-points): 5.6 min (bands at 49 k-points) and 7.7 min (bands at 22 k-points) on 16 vCPUs.", "s-dftd3, D3 dispersion energies at several volumes (84 atoms): 1 s on 4 vCPUs (AMD EPYC).", "Together these used 6.4 vCPU-hours."]}}